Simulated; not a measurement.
{"formula": "K3Li2VF8", "space_group": "P-3m1", "property": "magnetic ground state among collinear orders", "method": {"name": "r²SCAN+U (U = 1 eV on V)", "program": "dft", "known_error": "On oxides and halides with a U in our tests, it told rightly whether a magnet has a net moment or is an antiferromagnet in 158 of 184, missed measured ordered moments by 0.3 μB on average, and gave an order to 10 of 11 that really have none. Its competing phases and elements may have used any of our builds. Put on one zero, their energies agreed within 0.13 meV per atom in nine of ten, but about one magnetic run in fifty ended in another state."}, "notes": ["The moments are spins alone, and a site's is that within a sphere whose radius is about 0.4 of its atom's shortest bond.", "In our tests on five chlorides and bromides, the gap in r²SCAN with a U was up to 1.5 eV too narrow. We have tested no fluoride, whose gap may be several eV too narrow."], "caution": "Some of these results are doubtful; see the notes after them.", "structure": {"cell": {"a": 5.605, "c": 7.405}, "sites": [["K", "1a", 0, 0, 0], ["K", "2d", "1/3", "2/3", 0.3355], ["Li", "2d", "1/3", "2/3", 0.7782], ["V", "1b", 0, 0, 0.5], ["F", "2d", "1/3", "2/3", 0.0097], ["F", "6i", 0.1619, 0.8381, 0.6536]], "relaxed_in": "r²SCAN+U (U = 1 eV on V)", "starting_structure": "a calculated one from the Alexandria database"}, "values": {"magnetic_order": "ferromagnetic", "kind_of_order_is_decided_in_this_method": false, "net_moment_μB_per_formula_unit": 2.0, "magnetisation_T": 0.12, "site_moments_μB": {"V": 1.53}, "list_of_orders": [{"order": "spins opposed in 2/3 of the V–V pairs at 5.61 Å and all at 7.41 Å", "energy_meV_per_magnetic_atom": -0.1}, {"order": "spins opposed in 2/3 of the V–V pairs at 5.61 Å and none at 7.41 Å", "energy_meV_per_magnetic_atom": -0.1}, {"order": "spins opposed in none of the V–V pairs at 5.61 Å and all at 7.41 Å", "energy_meV_per_magnetic_atom": 0.0}, {"order": "parallel spins", "energy_meV_per_magnetic_atom": 0}]}, "ground_state": {"method": "r²SCAN+U", "program": "dft", "energy_above_hull_meV_per_atom": 71}, "notes_on_the_results": {"notes": ["By their coarse meshes of k-points, the list's energies can be several meV off.", "The lowest orders that were compared lie within 1 meV per magnetic atom of each other, so in this method the crystal would order only below about 10 K, if at all, unless other pairs of spins couple more strongly.", "The magnetic order is undecided, since the lowest states are too close to rank with confidence. One of them has opposed spins and no net moment, and the values are for another.", "No state is clearly lower than this one, of those found from five collinear starts. The list's distances and energies, per V, are from rougher runs with fewer k-points, on the structure relaxed from parallel spins. With the full k-points, and relaxed only where that promised a gain, the best other state lies 0.1 meV per V lower. That is so slight that parallel spins are shown by convention. The gap depends on the order: in r²SCAN+U and on the same k-points, another state, with opposed spins and no net moment, has a gap that is 0.07 eV wider. The list leaves out the state without moments, which lies at +2206.", "The electrons with a U may settle in several states, and this is the lowest that a search found in this cell."]}}